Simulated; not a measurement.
{"formula": "Pd2Au5Al", "space_group": "Pbam", "property": "Mössbauer parameters", "of": {"nucleus": "197Au"}, "method": {"name": "r²SCAN", "program": "dft", "known_error": "Those of linear gold(I) were 11 to 38% too small, and those of square-planar gold(III) up to 1.9 mm/s off, most of all where the measured one is near zero."}, "notes": ["Spin–orbit coupling is left out, which can move the gradients at and beside Au. In our tests it moved some heavy elements' by next to nothing, and Bi's in Bi₂Se₃ by over half.", "Where the asymmetry is near 1, the signs and Vzz's axis say little."], "caution": "Some of these results are doubtful; see the notes after them.", "structure": {"cell": {"a": 5.701, "b": 11.356, "c": 4.069}, "sites": [["Pd", "4g", 0.2009, 0.3953, 0], ["Au", "2b", 0, 0, 0.5], ["Au", "4g", 0.2073, 0.1348, 0], ["Au", "4h", 0.0287, 0.7394, 0.5], ["Al", "2d", 0, 0.5, 0.5]], "relaxed_in": "r²SCAN", "starting_structure": "a calculated one from the Alexandria database"}, "values": {"sites": {"Au1": {"isomer_shift_mm_per_s": null, "quadrupole_splitting_mm_per_s": -1.15, "Vzz_1e21_V_per_m2": -9.75, "asymmetry": 0.84, "Vzz_axis": "along c"}, "Au2": {"isomer_shift_mm_per_s": null, "quadrupole_splitting_mm_per_s": 0.37, "Vzz_1e21_V_per_m2": 3.04, "asymmetry": 0.93, "Vzz_axis": "along c"}, "Au3": {"isomer_shift_mm_per_s": null, "quadrupole_splitting_mm_per_s": 0.81, "Vzz_1e21_V_per_m2": 7.6, "asymmetry": 0.0, "Vzz_axis": "along its bonds to Al and Au"}}}, "ground_state": {"method": "r²SCAN", "program": "dft", "energy_above_hull_meV_per_atom": 39, "magnetic_order": "none"}, "notes_on_the_results": {"notes": ["The parameters are for atoms at rest. Velocities are for the γ ray of 77.3 keV. The splitting has the sign of eQVzz, for the ground level's tabulated quadrupole moment Q of +547 mb (Stone, IAEA, INDC(NDS)-0833, 2021). A site's number counts its element's sites in the structure's order.", "At Au1 the isomer shift comes out as +0.80 mm/s.", "At Au2 the isomer shift comes out as +0.14 mm/s.", "At Au2, a coarser mesh of k-points changes the quadrupole splitting by 0.04 mm/s.", "At Au3 the isomer shift comes out as +0.46 mm/s.", "By Löwdin's projections in the DFT code, Au1's d orbitals hold 9.72 electrons, and dxy + dx²−y² − (dxz + dyz)/2 − dz² is −0.01, with z along the axis of Vzz; Au2's d orbitals hold 9.73 electrons, and dxy + dx²−y² − (dxz + dyz)/2 − dz² is +0.01, with z along the axis of Vzz; Au3's d orbitals hold 9.73 electrons, and dxy + dx²−y² − (dxz + dyz)/2 − dz² is +0.03, with z along the axis of Vzz. These counts move charge from anions to cations, so they compare only between sites with like neighbours, and to about 0.03 electron. A positive imbalance makes Vzz more positive, but uneven p orbitals, which aren't counted, often outweigh it.", "The isomer shift is against a source in Pt, from the density at the nucleus by a straight line that is fitted to the measured shifts of 12 sites. It misses those by nearly a fifth of their range, so the shift isn't given as a value."]}, "run_times": {"this_property": ["r²SCAN single point with electric field gradients (16 atoms, 704 k-points): 1.9 min on 4 vCPUs (Intel Xeon).", "r²SCAN single point with electric field gradients on a coarser k-mesh as a check (16 atoms, 324 k-points): 56 s on 4 vCPUs (Intel Xeon).", "r²SCAN single point (16 atoms, 324 k-points): 30 s on 16 vCPUs (Intel Xeon).", "Together these used 19 vCPU-minutes."]}}